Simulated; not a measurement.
{"formula": "Ba3SrSi8O8N8", "space_group": "P1", "property": "refractive index and optical absorption", "method": {"name": "r²SCAN by independent particles, moved to HSE06's gap, without excitons, local fields, phonons or spin–orbit coupling", "program": "dft", "known_error": "In our tests on 54 crystals with direct gaps over 1.2 eV, it missed the refractive index measured below the gap by 3% on average, while Abbe numbers were about a quarter too high, and absorption near the edge was often only half the measured."}, "notes": ["The remaining notes are on the crystal's structure and ground state.", "The gap in r²SCAN is typically 20 to 30% too narrow, by our tests."], "structure": {"cell": {"a": 4.805, "b": 5.502, "c": 14.326, "alpha": 88.92, "beta": 89.24, "gamma": 90.03}, "sites": [["Ba", "1a", 0, 0, 0], ["Ba", "1a", 0.0043, 0.5052, 0.4449], ["Ba", "1a", 0.5022, 0.9864, 0.4973], ["Sr", "1a", 0.4815, 0.4734, 0.9388], ["Si", "1a", 0.4417, 0.9837, 0.7758], ["Si", "1a", 0.4461, 0.4908, 0.672], ["Si", "1a", 0.4679, 0.2013, 0.1717], ["Si", "1a", 0.4668, 0.6947, 0.2652], ["Si", "1a", 0.9642, 0.9992, 0.2714], ["Si", "1a", 0.9709, 0.5023, 0.1678], ["Si", "1a", 0.9436, 0.2961, 0.7708], ["Si", "1a", 0.9473, 0.7995, 0.6767], ["O", "1a", 0.0059, 0.0434, 0.3813], ["O", "1a", -0.0123, 0.3685, 0.878], ["O", "1a", 0, 0.8746, 0.5687], ["O", "1a", 0.0348, 0.5503, 0.0585], ["O", "1a", 0.508, 0.1465, 0.0623], ["O", "1a", 0.508, 0.6224, 0.3739], ["O", "1a", 0.4889, 0.913, 0.8842], ["O", "1a", 0.5048, 0.4409, 0.563], ["N", "1a", 0.1136, 0.7202, 0.2409], ["N", "1a", 0.0909, 0.0127, 0.7499], ["N", "1a", 0.1162, 0.2221, 0.1998], ["N", "1a", 0.0933, 0.5143, 0.6971], ["N", "1a", 0.5877, 0.2713, 0.7485], ["N", "1a", 0.5914, 0.7731, 0.7002], ["N", "1a", 0.6164, 0.9776, 0.242], ["N", "1a", 0.619, 0.4806, 0.1941]], "relaxed_in": "r²SCAN", "starting_structure": "a calculated one from the Materials Project"}, "values": {"refractive_index_at_long_wavelengths": 1.82, "electronic_permittivity": 3.32, "refractive_index_at_589_nm": 1.84, "refractive_index_at_589_nm_by_polarisation": {"at 6° from c": 1.82, "nearly perpendicular to the ac plane": 1.85, "nearly perpendicular to the bc plane": 1.86}, "birefringence_at_long_wavelengths": 0.032, "birefringence_at_589_nm": 0.034, "abbe_number": 54, "onset_of_direct_absorption_at_1_per_μm_eV": 6.19, "onset_above_band_gap_eV": 0.86, "onset_of_direct_absorption_at_10_per_μm_eV": 7.05, "direct_absorption_at_589_nm_per_μm": 0, "efficiency_of_an_ideal_solar_cell_0.5_μm_thick_by_direct_absorption_percent": 0.0}, "ground_state": {"method": "r²SCAN", "program": "dft", "energy_above_hull_meV_per_atom": 3, "magnetic_order": "none"}, "notes_on_the_results": {"notes": ["Every transition is moved up by 0.94 eV, which makes the least direct gap 5.33 eV, as in HSE06. That is also its band gap.", "The transition across r²SCAN's least direct gap, at Γ, is forbidden or nearly so: its Kane energy 2|p|²/m is under 0.01 eV. The first transition at that point whose mean Kane energy is 1 eV or more lies 1.78 eV higher.", "Direct absorption that is under 1 per μm, but can still matter in a thick piece, begins at the least direct gap of 5.33 eV.", "Some polarisation reaches 1 per μm at 6.14 eV, and at 6.30 eV all of them do, a spread of 0.15 eV. The first polarisation lies at 34° from b and the last at 9° from a, 88° apart.", "The onsets share the error of HSE06's gap. In our tests on crystals other than halides to which it gave 4 to 6 eV, HSE06 missed 14 measured band gaps by 0.4 eV on average, nearly always too narrow, and 28 edges of absorption by as much, either way."]}, "run_times": {"this_property": ["HSE06 single point with band energies (28 atoms, 16 k-points, bands at 3 k-points): 44 s on 16 vCPUs (AMD EPYC).", "r²SCAN single point with independent-particle optics, 2 runs (28 atoms, 50 k-points): 30 s (1 k-point for the optics, 68 empty bands) and 6.5 min (102 empty bands) on 16 vCPUs (AMD EPYC).", "Together these used 2.1 vCPU-hours."]}}